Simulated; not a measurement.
{"formula": "SrAg5", "space_group": "P6/mmm", "property": "phonon spectrum", "method": {"name": "harmonic phonons by finite displacements in r²SCAN", "program": "The DFT code for the forces and phonopy 4.13 for the interpolation, with our own scripts for the force constants and sums", "known_error": "In our tests on crystals that r²SCAN makes metals without moments, the entropy at 298 K was typically 2% from the measured one and at worst 13% too low (13 crystals), the highest optical frequency at Γ, without any longitudinal shift, typically 4% and at worst 14% (14), and the zone's boundary wasn't tested."}, "notes": ["The force constants are from frozen waves at 6 distinct wavevectors, on a superlattice that is at least 11 Å across. The softest waves were calculated again with more k-points.", "The electrons are smeared by 0.15 eV, which weakens any anomaly that comes from the Fermi surface.", "The sums over the modes are given whether or not the crystal survives to each temperature, and leave out anharmonicity, thermal expansion and the electrons' part.", "The k-points can move a metal's low modes far: in our tests a denser mesh raised one by half in one metal, and made a large imaginary one real in another.", "An instability that the Fermi surface causes between the calculated wavevectors could be missed, as could a weak one to a uniform strain.", "The Debye temperature is that of a Debye spectrum with the same mean frequency, and can lie far from the usual one, which rests on the sound waves.", "The dispersion's lines are in the reciprocal axes of the conventional cell, and run from Γ up to the wave that doubles the primitive cell. A point with * is interpolated, which is least sure for the lowest branches, and can make a real mode imaginary."], "structure": {"cell": {"a": 5.705, "c": 4.603}, "sites": [["Sr", "1a", 0, 0, 0], ["Ag", "2c", "1/3", "2/3", 0], ["Ag", "3g", 0.5, 0, 0.5]], "relaxed_in": "r²SCAN", "starting_structure": "a measured one from the Crystallography Open Database"}, "values": {"has_imaginary_modes": false, "highest_frequency_cm-1": 202, "optical_frequencies_at_gamma_cm-1": [49, 57, 75, 75, 86, 86, 107, 107, 111, 111, 134, 136, 136, 178, 183], "frequencies_at_zone_boundary_cm-1": {"L": [23, 51, 60, 68, 71, 71, 81, 89, 101, 103, 108, 111, 112, 131, 131, 138, 164, 184], "M": [42, 50, 53, 56, 68, 78, 79, 80, 81, 88, 107, 112, 122, 124, 141, 156, 165, 168], "A": [52, 52, 56, 56, 56, 59, 59, 77, 106, 121, 122, 122, 123, 123, 131, 131, 141, 202]}, "dispersion_cm-1": {"(ζ, 0, 0)": {"ζ = 0": [0, 0, 0, 49, 57, 75, 75, 86, 86, 107, 107, 111, 111, 134, 136, 136, 178, 183], "ζ = 1/8*": [15, 16, 30, 51, 57, 71, 73, 88, 88, 103, 107, 111, 112, 135, 136, 138, 177, 181], "ζ = 1/4*": [28, 31, 53, 57, 59, 65, 71, 88, 89, 94, 107, 113, 114, 132, 136, 145, 174, 176], "ζ = 3/8*": [38, 43, 55, 56, 64, 73, 79, 84, 85, 85, 107, 114, 118, 128, 138, 152, 169, 171], "ζ = 1/2": [42, 50, 53, 56, 68, 78, 79, 80, 81, 88, 107, 112, 122, 124, 141, 156, 165, 168]}, "(ζ, ζ, 0)": {"ζ = 0": [0, 0, 0, 49, 57, 75, 75, 86, 86, 107, 107, 111, 111, 134, 136, 136, 178, 183], "ζ = 1/6*": [34, 35, 54, 55, 65, 67, 69, 86, 88, 91, 107, 114, 115, 131, 137, 147, 173, 173], "ζ = 1/4*": [48, 49, 57, 59, 65, 70, 78, 79, 82, 87, 107, 116, 117, 126, 143, 156, 163, 168], "ζ = 1/3*": [51, 58, 58, 68, 68, 68, 71, 71, 75, 94, 108, 117, 117, 122, 153, 153, 162, 162], "ζ = 1/2": [42, 50, 53, 56, 68, 78, 79, 80, 81, 88, 107, 112, 122, 124, 141, 156, 165, 168]}, "(0, 0, ζ)": {"ζ = 0": [0, 0, 0, 49, 57, 75, 75, 86, 86, 107, 107, 111, 111, 134, 136, 136, 178, 183], "ζ = 1/8*": [16, 16, 35, 55, 57, 74, 74, 78, 78, 112, 112, 114, 114, 130, 134, 134, 175, 186], "ζ = 1/4": [31, 31, 56, 62, 66, 66, 72, 72, 74, 114, 114, 120, 123, 123, 131, 131, 167, 193], "ζ = 3/8*": [45, 45, 56, 56, 56, 66, 66, 73, 102, 110, 118, 118, 127, 127, 129, 129, 153, 199], "ζ = 1/2": [52, 52, 56, 56, 56, 59, 59, 77, 106, 121, 122, 122, 123, 123, 131, 131, 141, 202]}}, "density_of_states": {"bin_width_cm-1": 20, "percent_of_modes": [0, 4, 17, 18, 12, 19, 17, 3, 7, 3, 0]}, "mean_frequency_cm-1": 99, "mean_frequency_by_element_cm-1": {"Sr": 88, "Ag": 101}, "debye_temperature_of_the_mean_frequency_K": 189, "widest_gap_cm-1": 0, "zero_point_energy_meV_per_atom": 18.3, "vibrational_free_energy_meV_per_atom": {"50 K": 17, "100 K": 9, "200 K": -21, "298 K": -64, "600 K": -238, "1000 K": -529}, "vibrational_entropy_J_per_K_mol_atoms": {"50 K": 8.5, "100 K": 20.8, "200 K": 36.4, "298 K": 46.1, "600 K": 63.3, "1000 K": 76.0}, "isochoric_heat_capacity_J_per_K_mol_atoms": {"50 K": 13.7, "100 K": 20.8, "200 K": 23.8, "298 K": 24.4, "600 K": 24.8, "1000 K": 24.9}, "isochoric_specific_heat_at_298_K_J_per_g_K": 0.234, "mean_on_site_force_constant_N_per_m": {"Sr": 44, "Ag": 76}, "rms_displacement_along_one_axis_at_298_K_Å": {"Sr": 0.132, "Ag": 0.113}, "rms_displacement_along_one_axis_at_0_K_Å": {"Sr": 0.051, "Ag": 0.044}, "rms_displacement_by_axis_at_298_K_Å": {"Sr": {"c": 0.155, "perpendicular to c": 0.119}, "Ag": {"c": 0.098, "perpendicular to c": 0.12}}}, "ground_state": {"method": "r²SCAN", "program": "dft", "energy_above_hull_meV_per_atom": 0, "magnetic_order": "none"}, "notes_on_the_results": {"notes": ["The zone's boundary is listed only where a wave doubles the cell. The softest mode there has 82% of its kinetic energy on Ag and 18% on Sr. Ag moves furthest.", "The spectrum has no gap wider than 6 cm⁻¹."]}, "run_times": {"this_property": ["r²SCAN single point, 9 runs: from 21 s (6 atoms, 1,200 k-points) to 8.9 min (12 atoms, 600 k-points) on 4 vCPUs, summing to 29 min.", "r²SCAN single point (6 atoms, 1,200 k-points): 4 s on one H100 GPU.", "r²SCAN single point, 16 runs: from 75 s (12 atoms, 600 k-points) to 4.4 min (24 atoms, 300 k-points) on 16 vCPUs (AMD EPYC), summing to 41 min.", "phonopy, phonon spectrum and thermal properties from given force constants (6 atoms): 1 s on 4 vCPUs (AMD EPYC).", "phonopy, phonon density of states from given force constants (6 atoms): 2 s on 4 vCPUs (AMD EPYC).", "phonopy, phonon dispersion from given force constants (6 atoms): 2 s on 4 vCPUs (AMD EPYC).", "Together these used 13 vCPU-hours and 4 s of an H100."]}}